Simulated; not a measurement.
{"formula": "HfGa3Al2", "space_group": "Cmmm", "property": "orbital make-up of the electronic states", "method": {"name": "r²SCAN, with Löwdin's projections of the states", "program": "our DFT code", "known_error": "In our tests on 61 crystals, our DFT code and VASP agreed within 0.05 eV on a centre and 1 point on a share nine times in ten, but another choice of orbitals often changes a share by 10 to 60% of itself, and typically moves a centre by 0.1 eV, or by 0.3 for an early metal's d and 0.7 for a metal's p."}, "notes": ["Our DFT code projects the states on free atoms' orbitals, made orthogonal by Löwdin's method, and our own script averages over energy, so counts and shares are approximate.", "A shell's centre is the mean energy of the middle 80% of its filled states, over all its element's atoms, and its marks are the means around their 10% and 90% points. Its count includes its share of the bonds, so a formally empty shell has one too.", "Energies are from the Fermi level, and states are counted down to −17 eV. A shell may have gaps between its marks, so its centre is a mean and needn't be a level. Weight in a distant band can pull a mark far out, and the centre too.", "Densities of states are of both spins, and are converged to about 5%, except beside narrow peaks and in dips. Those at the Fermi level are averaged over about 0.1 eV, so beside a steep edge they take in its tail.", "The rest of the states lies in shells that aren't named, such as most elements' outer s, or in no orbital, as between the atoms. Most metals' empty p shells aren't projected on, so their neighbours' counts and shares take in part of that weight.", "These states are calculated without spin–orbit coupling, which would split Hf 5d."], "values": {"filled_shells": {"Hf 5d": {"electrons_per_atom": 3.4, "centre_eV": -2.79, "lower_mark_eV": -6.7, "upper_mark_eV": -0.5}, "Ga 4s": {"electrons_per_atom": 1.1, "centre_eV": -6.56, "lower_mark_eV": -10.5, "upper_mark_eV": -1.7}, "Ga 4p": {"electrons_per_atom": 2.1, "centre_eV": -4.19, "lower_mark_eV": -8.9, "upper_mark_eV": -1.0}, "Al 3p": {"electrons_per_atom": 1.9, "centre_eV": -4.75, "lower_mark_eV": -9.7, "upper_mark_eV": -0.9}}, "states_at_the_fermi_level_per_eV_per_atom": 0.4, "mean_states_per_eV_per_atom_in_ranges_from_the_fermi_level": {"−1.5 to 0 eV": 0.35, "−0.3 to 0 eV": 0.41, "0 to 0.3 eV": 0.43, "0 to 1.5 eV": 0.45}, "shares_at_the_fermi_level_percent": {"Hf 5d": 28, "Ga 4p": 25, "Al 3p": 19, "Ga 4s": 11, "the rest": 18}, "states_at_the_fermi_level_per_eV_per_atom_of_its_element": {"Hf 5d": 0.67, "Ga 4s": 0.089, "Ga 4p": 0.2, "Al 3p": 0.22}}, "structure": {"cell": {"a": 3.981, "b": 13, "c": 3.877}, "sites": [["Hf", "2a", 0, 0, 0], ["Ga", "2c", 0.5, 0, 0.5], ["Ga", "4j", 0, 0.1712, 0.5], ["Al", "4i", 0, 0.3339, 0]], "relaxed_in": "r²SCAN", "starting_structure": "a calculated one from the Alexandria database"}, "ground_state": {"method": "r²SCAN", "program": "our DFT code", "energy_above_hull_meV_per_atom": 125, "magnetic_order": "none"}, "notes_on_the_results": {"notes": ["Within 1.5 eV of the Fermi level the density of states, per eV and atom and averaged over about 0.1 eV, is highest (0.53) at +1.35 eV. Within 1.5 eV of the Fermi level it is lowest (0.27) at the lower end of that range."]}, "run_times": {"this_property": ["Our DFT code, r²SCAN single point with density of states (6 atoms, 9×9×9 k-mesh, 17×17×17 k-mesh for the density of states): 12 s on 16 vCPUs (AMD EPYC)."]}}